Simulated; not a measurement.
{"material": "amorphous SiO₂/largely crystalline HfO₂ with an oxide layer of 75% Y and 25% Gd", "family": "dipole layers between amorphous silica and largely crystalline hafnia", "design": {"dopant": "Y", "codopant": "Gd", "share": 25}, "added_cations_1e14_per_cm2": {"Gd": 1.81, "Y": 5.44}, "method": "Learned potentials made this structure. NEP89 quenched the two films, and PET-MAD relaxed them, and then, with every mass set to 25 u, melted the middle of the stack at 5000 K, held it at 3200 K for 4.5 ps, cooled it to 1400 K in 9 ps and then to 100 K, and relaxed it. r²SCAN in VASP at 420 eV (PAW, Γ point, dipole correction) then relaxed it for up to 12 steps, towards 0.12 eV/Å. Atoms tagged 0 stayed where the potentials put them, and those tagged 2 moved as one body. A threshold shift is the vacuum step of a blank, which is the same stack with a layer of HfO₂, less this stack's. The learned potential is poor for open 4f shells, so it melted Y in place of Gd, and only the DFT relaxation tells the two apart. There Gd is trivalent, with its 4f electrons held in the core, so their levels are left out of the gap. Our DFT code has no PAW file of Eu, Gd or Yb with 4f in the core, so VASP calculated these cells. The undoped ones are our DFT code's.", "check_against_measurements": "This method missed its check: for six elements, differences between mean shifts were 0.32 V off, where 0.25 was allowed and predicting no change gives 0.44. That supports a large change's direction, and not its size. The other quantities are unchecked. Measured with Gd alone, in other stacks: about −0.35 V from a cap of unknown dose, though +0.11 V without the gate's silicon overlayer (Caraveo-Frescas et al., Applied Physics Letters, 2012). Measured with Y alone, in other stacks: −0.14 V for 0.1 nm of its oxide, and −0.22 V for 0.7 nm (Zheng et al., IEEE Transactions on Electron Devices, 2022).", "limits": "There is no silicon channel, gate metal or fixed charge, and the layer was put at the interface by hand. The potentials have no explicit long-range electrostatics. PET-MAD's energies favour large dipoles more than r²SCAN's do, so it probably exaggerates differences between layers. The slab's free faces can set its gap. The melt's height is fixed by an assumed volume for each oxide, which the added thickness mostly repeats.", "note": "This is one small glass. Its step scatters from glass to glass by 0.6 to 1.2 V, depending on the layer, so only the mean of many is a prediction. A state's shares are of its weight inside VASP's PAW spheres, and another division would give other shares.", "zero_of_the_shifts": "The blank only adds HfO₂ to HfO₂, which should shift nothing, yet its vacuum step lies 0.26 ± 0.05 V from that of the stack with no layer, for an unknown cause. So the zero of these shifts is unsure by about that much, and those from the blank were mostly more negative than the measured ones.", "threshold_shift_of_all_cells_V": {"mean": -0.417, "standard_error": 0.066, "cells": 128, "mean_from_the_stack_with_no_layer": -0.152}, "r2SCAN": {"vacuum_step_hafnia_less_silica_eV": -1.294, "slab_gap_eV": 4.388, "highest_filled_state_shares": {"O": 0.94, "Si": 0.0, "Hf": 0.06, "Gd": 0.0, "Y": 0.0}, "lowest_empty_state_shares": {"O": 0.14, "Si": 0.0, "Hf": 0.85, "Gd": 0.0, "Y": 0.01}, "threshold_shift_V": -0.387, "largest_force_left_eV_per_angstrom": 0.071, "dopants": {"Gd": {"effective_coordination_number": 5.6, "oxygen_bond_angstrom": 2.302, "share_of_its_oxygens_on_Si": 0.75, "share_of_its_oxygens_on_Hf": 0.33}, "Y": {"effective_coordination_number": 5.38, "oxygen_bond_angstrom": 2.266, "share_of_its_oxygens_on_Si": 0.56, "share_of_its_oxygens_on_Hf": 0.56}}, "Si_O_Si_bridges": 39, "oxygens_on_one_Si": 19, "O_O_bonds": 0}, "structure_from_the_learned_potentials": {"cell_angstrom": [10.5, 10.5, 29.0], "elements": "O O Si O O Si O Si Si O O O Si O O O O O O O O O O Si O O O O O Si Si O Si Si O O O O Si O O O O Si Si O Si Si Si O O Si Si O Si O O O Si O O O Si O Si O O Si O O O Si O O Hf O O O Hf O Hf O O O O O O Hf O O Hf O O O O O Hf O Hf O Hf O Hf O Hf Hf O Hf Hf Hf O Hf O O Hf O O Hf O Hf O Hf O O O O O O O O Hf Hf O Hf O O O O Hf O Hf O O O Gd Y Gd O O O Y O O O O Y Y Y O O O O O Y", "tags": "10111001000001111011110001100110010111100010001010000010110100100001101012122121121112211211112112221122221222212121212211221221111211122221121211111111111111111111", "positions_angstrom": [[5.195, 5.144, 12.416], [4.267, 9.809, 8.616], [3.892, 10.455, 15.272], [0.797, 2.103, 13.013], [3.206, 9.23, 16.174], [1.011, 0.326, 6.569], [6.202, 9.382, 6.696], [8.005, 0.136, 11.619], [4.406, 6.244, 7.038], [1.91, 1.123, 5.467], [3.037, 5.492, 7.428], [6.726, 3.792, 5.008], [10.164, 8.204, 6.456], [0.934, 6.301, 9.942], [8.204, 2.85, 14.124], [4.669, 8.376, 11.439], [8.445, 3.466, 11.471], [7.624, 4.59, 7.426], [2.35, 8.773, 10.298], [7.485, 0.064, 13.162], [2.194, 3.927, 14.227], [2.481, 0.784, 10.2], [8.337, 10.475, 7.686], [10.288, 6.881, 8.998], [7.386, 8.302, 8.735], [2.041, 4.048, 9.209], [7.5, 9.153, 11.147], [5.408, 3.419, 7.29], [9.9, 5.67, 7.992], [3.253, 7.675, 11.239], [6.468, 6.075, 12.423], [10.489, 1.35, 7.274], [3.357, 1.663, 5.994], [2.048, 5.208, 10.336], [8.288, 2.269, 6.354], [1.807, 4.41, 11.735], [0.292, 2.42, 18.262], [10.172, 4.429, 13.25], [7.724, 7.832, 10.229], [9.252, 4.658, 5.504], [2.946, 2.609, 7.275], [0.332, 9.541, 5.843], [6.919, 6.64, 10.977], [2.288, 4.052, 7.604], [7.985, 3.82, 6.036], [8.599, 2.178, 8.99], [7.7, 2.671, 10.253], [4.647, 9.438, 7.075], [2.752, 10.065, 9.218], [0.233, 6.815, 5.821], [1.908, 10.267, 7.793], [6.268, 4.406, 8.279], [8.918, 1.454, 7.593], [4.84, 5.424, 5.672], [1.114, 3.692, 13.029], [10.433, 8.205, 8.07], [0.16, 6.248, 18.263], [6.555, 3.696, 9.698], [7.622, 9.087, 7.35], [9.226, 7.284, 10.155], [4.16, 0.255, 6.222], [5.475, 5.844, 8.246], [8.635, 3.956, 13.028], [4.175, 7.852, 6.828], [10.364, 5.351, 6.46], [8.543, 8.26, 6.297], [1.026, 4.237, 6.602], [1.374, 6.121, 16.826], [6.295, 7.244, 13.597], [4.233, 2.712, 5.078], [7.105, 1.281, 10.862], [5.255, 3.833, 5.693], [7.942, 0.675, 16.073], [6.7, 0.874, 23.932], [6.694, 2.741, 19.713], [6.703, 4.374, 23.942], [1.449, 0.872, 23.932], [8.222, 7.92, 16.1], [2.744, 9.615, 23.563], [0.248, 9.648, 18.118], [6.649, 6.216, 19.817], [9.47, 2.622, 22.172], [5.623, 0.97, 20.265], [8.103, 2.28, 18.241], [0.545, 7.453, 16.247], [9.141, 7.874, 23.984], [6.748, 6.121, 21.98], [4.094, 4.402, 18.702], [5.399, 4.342, 20.318], [6.745, 9.624, 21.974], [1.396, 5.962, 19.918], [0.333, 0.868, 20.337], [8.259, 9.654, 18.093], [5.165, 6.157, 18.362], [6.749, 2.631, 21.978], [3.465, 9.985, 13.737], [9.471, 0.832, 17.634], [1.497, 6.118, 21.98], [2.747, 2.618, 23.566], [6.701, 7.875, 23.933], [9.498, 7.973, 17.728], [5.601, 3.133, 18.047], [7.996, 9.621, 23.558], [4.217, 9.617, 22.172], [0.083, 0.872, 22.458], [7.997, 2.62, 23.562], [7.995, 4.799, 16.496], [7.997, 6.121, 23.565], [2.745, 6.116, 23.567], [0.082, 7.871, 22.459], [3.89, 7.868, 23.99], [6.867, 9.416, 16.623], [3.895, 4.367, 23.992], [7.813, 4.46, 19.744], [5.331, 7.869, 22.462], [0.529, 7.838, 20.338], [4.219, 6.119, 22.179], [4.637, 9.759, 19.783], [1.448, 7.868, 23.935], [0.086, 4.372, 22.462], [2.823, 6.54, 15.819], [1.37, 9.666, 19.811], [9.141, 0.869, 23.983], [9.468, 9.622, 22.167], [5.327, 9.387, 17.971], [3.889, 0.863, 23.985], [1.499, 2.628, 21.979], [3.045, 8.561, 19.08], [0.228, 4.36, 20.238], [2.881, 0.59, 19.806], [3.992, 7.663, 17.371], [5.336, 4.371, 22.466], [2.837, 2.941, 18.112], [1.684, 2.459, 19.784], [5.562, 4.781, 15.303], [4.222, 2.621, 22.179], [1.495, 9.619, 21.976], [9.145, 4.369, 23.986], [5.331, 0.869, 22.46], [8.132, 6.985, 18.821], [6.963, 6.203, 15.43], [1.452, 4.371, 23.94], [9.566, 0.439, 11.592], [9.469, 6.121, 22.176], [5.612, 9.309, 13.059], [3.763, 5.402, 13.974], [9.394, 0.832, 14.161], [5.526, 10.22, 15.231], [0.849, 4.636, 16.511], [0.028, 1.218, 15.985], [1.806, 8.413, 14.558], [3.327, 6.202, 10.502], [3.48, 1.422, 15.683], [2.746, 4.376, 20.183], [2.584, 6.055, 18.125], [1.732, 2.62, 16.229], [1.265, 0.286, 11.907], [6.854, 2.962, 16.146], [7.73, 5.329, 13.28], [5.492, 7.946, 20.381], [5.676, 7.579, 16.187], [0.443, 9.762, 13.697], [2.659, 7.314, 12.775], [9.434, 4.307, 18.268]]}, "structure_after_r2SCAN": {"cell_angstrom": [10.5, 10.5, 29.0], "elements": "O O Si O O Si O Si Si O O O Si O O O O O O O O O O Si O O O O O Si Si O Si Si O O O O Si O O O O Si Si O Si Si Si O O Si Si O Si O O O Si O O O Si O Si O O Si O O O Si O O Hf O O O Hf O Hf O O O O O O Hf O O Hf O O O O O Hf O Hf O Hf O Hf O Hf Hf O Hf Hf Hf O Hf O O Hf O O Hf O Hf O Hf O O O O O O O O Hf Hf O Hf O O O O Hf O Hf O O O Gd Y Gd O O O Y O O O O Y Y Y O O O O O Y", "tags": "10111001000001111011110001100110010111100010001010000010110100100001101012122121121112211211112112221122221222212121212211221221111211122221121211111111111111111111", "positions_angstrom": [[5.185, 5.245, 12.35], [4.267, 9.809, 8.616], [3.894, 10.869, 15.012], [0.785, 2.399, 12.913], [3.25, 9.632, 15.928], [1.011, 0.326, 6.569], [6.202, 9.382, 6.696], [8.126, 0.196, 11.57], [4.406, 6.244, 7.038], [1.91, 1.123, 5.467], [3.037, 5.492, 7.428], [6.726, 3.792, 5.008], [10.164, 8.204, 6.456], [0.981, 6.356, 9.902], [8.273, 3.17, 14.013], [4.718, 8.547, 11.244], [8.505, 3.595, 11.373], [7.624, 4.59, 7.426], [2.33, 8.86, 10.23], [7.648, 0.113, 13.129], [2.158, 4.246, 14.178], [2.581, 0.894, 10.122], [8.337, 10.475, 7.686], [10.288, 6.881, 8.998], [7.386, 8.302, 8.735], [2.081, 4.08, 9.214], [7.61, 9.216, 11.107], [5.408, 3.419, 7.29], [9.9, 5.67, 7.992], [3.314, 7.812, 11.104], [6.432, 6.205, 12.325], [10.489, 1.35, 7.274], [3.357, 1.663, 5.994], [2.149, 5.318, 10.256], [8.288, 2.269, 6.354], [1.971, 4.6, 11.697], [0.371, 2.914, 18.066], [10.215, 4.761, 13.046], [7.753, 7.871, 10.212], [9.252, 4.658, 5.504], [2.946, 2.609, 7.275], [0.332, 9.541, 5.843], [6.85, 6.718, 10.864], [2.288, 4.052, 7.604], [7.985, 3.82, 6.036], [8.599, 2.178, 8.99], [7.719, 2.714, 10.243], [4.647, 9.438, 7.075], [2.769, 10.124, 9.19], [0.233, 6.815, 5.821], [1.908, 10.267, 7.793], [6.268, 4.406, 8.279], [8.918, 1.454, 7.593], [4.84, 5.424, 5.672], [1.143, 3.975, 12.943], [10.433, 8.205, 8.07], [0.231, 6.783, 18.072], [6.54, 3.698, 9.694], [7.622, 9.087, 7.35], [9.233, 7.259, 10.165], [4.16, 0.255, 6.222], [5.475, 5.844, 8.246], [8.688, 4.229, 12.877], [4.175, 7.852, 6.828], [10.364, 5.351, 6.46], [8.543, 8.26, 6.297], [1.026, 4.237, 6.602], [1.433, 6.593, 16.649], [6.235, 7.435, 13.434], [4.233, 2.712, 5.078], [7.138, 1.339, 10.903], [5.255, 3.833, 5.693], [7.949, 1.18, 15.947], [6.839, 1.447, 23.672], [6.786, 3.3, 19.503], [6.842, 4.947, 23.682], [1.588, 1.445, 23.673], [8.256, 8.394, 15.867], [2.883, 10.188, 23.304], [0.299, 10.136, 17.932], [6.736, 6.76, 19.576], [9.609, 3.195, 21.913], [5.725, 1.524, 20.02], [8.191, 2.786, 18.09], [0.595, 7.906, 16.031], [9.28, 8.447, 23.725], [6.887, 6.694, 21.72], [4.199, 4.94, 18.469], [5.494, 4.908, 20.08], [6.884, 10.197, 21.715], [1.491, 6.51, 19.689], [0.44, 1.412, 20.098], [8.314, 10.119, 17.858], [5.259, 6.684, 18.122], [6.888, 3.204, 21.718], [3.46, 10.349, 13.482], [9.514, 1.305, 17.507], [1.636, 6.691, 21.72], [2.886, 3.191, 23.306], [6.84, 8.448, 23.674], [9.558, 8.473, 17.477], [5.681, 3.646, 17.853], [8.135, 10.194, 23.299], [4.356, 10.19, 21.913], [0.222, 1.445, 22.199], [8.136, 3.193, 23.303], [8.064, 5.275, 16.302], [8.136, 6.694, 23.305], [2.884, 6.689, 23.308], [0.221, 8.444, 22.199], [4.029, 8.441, 23.73], [6.916, 9.912, 16.385], [4.034, 4.939, 23.732], [7.888, 5.017, 19.496], [5.47, 8.441, 22.202], [0.656, 8.391, 20.111], [4.358, 6.692, 21.92], [4.736, 10.32, 19.544], [1.587, 8.441, 23.675], [0.224, 4.944, 22.203], [2.864, 6.934, 15.622], [1.473, 10.207, 19.574], [9.28, 1.442, 23.724], [9.607, 10.195, 21.907], [5.396, 9.91, 17.732], [4.028, 1.436, 23.726], [1.638, 3.201, 21.719], [3.147, 9.119, 18.862], [0.348, 4.901, 20.007], [2.973, 1.15, 19.554], [4.06, 8.184, 17.176], [5.475, 4.944, 22.207], [2.929, 3.481, 17.898], [1.786, 3.01, 19.553], [5.589, 5.218, 15.231], [4.36, 3.194, 21.919], [1.634, 10.192, 21.716], [9.283, 4.942, 23.726], [5.469, 1.442, 22.2], [8.2, 7.506, 18.567], [6.967, 6.656, 15.307], [1.591, 4.944, 23.681], [9.653, 0.595, 11.436], [9.608, 6.694, 21.916], [5.626, 9.555, 12.872], [3.773, 5.677, 13.878], [9.46, 1.146, 14.055], [5.528, 10.673, 14.99], [0.885, 5.102, 16.392], [0.066, 1.611, 15.876], [1.873, 8.706, 14.341], [3.404, 6.347, 10.352], [3.431, 1.815, 15.434], [2.856, 4.94, 19.938], [2.659, 6.619, 17.925], [1.745, 3.034, 16.105], [1.352, 0.589, 11.836], [6.942, 3.41, 15.984], [7.759, 5.57, 13.117], [5.599, 8.504, 20.126], [5.712, 8.091, 15.963], [0.507, 10.067, 13.577], [2.764, 7.487, 12.649], [9.531, 4.815, 18.048]]}, "run_times": ["melt and quench of 2 cells with the learned potential PET-MAD, 64 runs (164 atoms): 2,762 to 4,802 s each on 4 vCPUs (AMD EPYC, Intel Xeon).", "r²SCAN relaxation in VASP, 128 runs (164 atoms): 996 to 7,577 s each on 16 vCPUs (AMD EPYC, Intel Xeon).", "HSE06 single point in VASP, 4 runs (164 atoms): 1,537 to 2,194 s each on 16 vCPUs (AMD EPYC, Intel Xeon)."]}